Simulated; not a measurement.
{"material": "amorphous Sn₄₇Ga₄₅Zn₈ oxide", "nominal_atomic_percent": {"Ga": 16.7, "O": 62.89, "Sn": 17.44, "Zn": 2.97}, "how_its_cells_were_made": "The learned potential PET-MAD-S 1.6 cooled 6 melts of about 98 atoms (starting temperature 3200 to 3800 K) at 71 to 220 K/ps, with its pressure corrected to DFT's, to 45% of their starting temperature, and then to 300 K in a few ps. VASP, in r²SCAN+rVV10 without spin, then relaxed each glass's atoms and volume at 0 K. Springs kept the hot anions from pairing. So fast a quench leaves more disorder than a real glass has, and the composition may really crystallise or unmix.", "cells": 6, "density": {"method": "The volume that VASP's r²SCAN+rVV10 gave after the learned potential's quench.", "known_error": "It was 4% from the measured density (root mean square) in 45 oxide glasses and dense films.", "g_per_cm3": 6.06}, "thermal_conductivity": {"method": "Calculated by the harmonic theory of Allen and Feldman, in r²SCAN+rVV10 without spin, by our plane-wave PAW DFT code. That relaxed each cell's atoms again at its volume, to 0.003 eV/Å, and found its force constants by perturbation theory, at 500 eV and Γ. They were interpolated to 4×4×4 wavevectors, with the long-ranged forces of the Born charges. A mode's diffusivity sums its couplings to the others by the heat flux, and we gave that sum's delta function a Gaussian's standard deviation of 1.1 meV, which is four spacings of the lower half of the modes. The modes have Bose–Einstein statistics, and the structure is frozen at every temperature. Anharmonicity, the long free paths of sound waves, any electrons' heat and a film's interfaces are left out.", "known_error": "It usually reads low, and it failed its check on films. For about 55 bulk oxide glasses at room temperature, it gave a median 0.8 of the measured value, and 0.65 to 1.1 for eight in ten. About a quarter of those were measured as diffusivities, which we multiplied by our own heat capacities. For 19 oxide and nitride films the median was 0.8 too, but that range was 0.5 to 1.6, and it predicted the changes between one laboratory's films no better than assuming none. In–Zn and In–Ga–Zn oxides read 0.45 to 0.75, and no oxide of Hf or Zr could be checked. Other temperatures are nearly unchecked, and the cold values can be much lower still, as Si₃N₄'s was at 100 K.", "numerical_tests": "In tests on three to fourteen oxide cells each, other k-points, a higher cutoff or HSE06 moved the value at 300 K by under 2%. Twice the atoms moved Al₂O₃'s by 2%, and SiO₂'s by −1 ± 8%. VASP's force constants, with our own sum, agreed within 3% in two cells.", "cautions": ["Some of these results are doubtful; see the notes after them."], "at_300_k_w_per_m_k": 0.851, "its_standard_error_over_the_cells": 0.03, "by_cell_at_300_k_w_per_m_k": {"1": 0.811, "2": 0.869, "3": 0.822, "4": 0.892, "5": 0.945, "6": 0.769}, "thermal_diffusivity_at_300_k_mm2_per_s": 0.333, "by_temperature_w_per_m_k": {"100 K": 0.45, "150 K": 0.609, "200 K": 0.719, "250 K": 0.796, "300 K": 0.851, "400 K": 0.919, "500 K": 0.956, "600 K": 0.978}, "notes_on_the_results": {"cautions": ["In cell 5, the Bragg reflections are near or over our limit for a glass, so there may be some crystalline order."]}}, "minimum_thermal_conductivity": {"method": "Cahill and Pohl's formula, for comparison, with the speeds of sound from Voigt's averages of VASP's r²SCAN+rVV10 elastic constants. For those a learned potential proposed how the ions follow a strain.", "known_error": "For about 75 oxides and nitrides, the value at 300 K was a median 1.0 times the measured one, and 0.7 to 1.6 for eight in ten. Such cells' Young's moduli average about a fifth under the measured ones, so the speeds are probably a tenth low.", "longitudinal_and_transverse_speeds_km_per_s": [5.47, 2.86], "at_300_k_w_per_m_k": 1.0, "at_high_temperature_w_per_m_k": 1.2}, "thermodynamics": {"method": "Our harmonic sums over the same r²SCAN+rVV10 modes of our DFT code, at constant volume.", "known_error": "They weren't checked against measurements. They leave out anharmonicity, expansion, the glass transition and the configurational entropy.", "heat_capacity_j_per_g_k": {"100 K": 0.174, "150 K": 0.262, "200 K": 0.331, "250 K": 0.383, "300 K": 0.422, "400 K": 0.471, "500 K": 0.5, "600 K": 0.517}, "vibrational_entropy_at_300_k_j_per_k_and_mole_of_atoms": 19.4, "zero_point_energy_mev_per_atom": 69.3}, "vibrations": {"method": "Our sums over the same harmonic r²SCAN+rVV10 modes and Allen–Feldman diffusivities of our DFT code, with the cells pooled. A participation ratio is 1 where all atoms share a mode's energy equally.", "known_error": "They weren't checked against measurements. In four cells of various glasses, VASP's wavenumbers agreed within about 5 cm⁻¹ (root mean square). So small a cell describes the lowest band poorly, and overstates a localised mode's participation ratio.", "columns": ["per cent of the modes", "their mean diffusivity in mm²/s", "per cent of the conductivity at 300 K", "their mean participation ratio at Γ", "per cent of the infrared intensity at Γ, by the Born charges of every cell"], "by_wavenumber_per_cm": {"0 to 50": [1.1, 1.114, 5.1, 0.13, 0.1], "50 to 100": [6.6, 0.525, 13.8, 0.28, 1.1], "100 to 150": [10.0, 0.44, 17.1, 0.33, 1.7], "150 to 200": [9.8, 0.403, 14.9, 0.38, 3.8], "200 to 250": [9.4, 0.347, 11.9, 0.41, 6.8], "250 to 300": [8.4, 0.29, 8.5, 0.41, 7.3], "300 to 350": [7.2, 0.245, 5.8, 0.38, 8.5], "350 to 400": [5.3, 0.205, 3.3, 0.29, 8.2], "400 to 450": [5.3, 0.217, 3.3, 0.25, 10.5], "450 to 500": [5.3, 0.242, 3.4, 0.25, 11.3], "500 to 550": [6.2, 0.257, 3.9, 0.26, 12.2], "550 to 600": [5.9, 0.249, 3.2, 0.25, 10.3], "600 to 650": [5.2, 0.23, 2.4, 0.24, 6.9], "650 to 700": [4.9, 0.198, 1.7, 0.19, 4.4], "700 to 750": [4.7, 0.15, 1.1, 0.15, 3.5], "750 to 800": [3.1, 0.087, 0.4, 0.08, 2.2], "800 to 850": [1.2, 0.027, 0.0, 0.04, 0.9], "850 to 900": [0.1, 0.003, 0.0, 0.02, 0.1], "900 to 950": [0.1, 0.013, 0.0, 0.01, 0.1]}}, "dielectric_response": {"method": "Perturbation theory in r²SCAN+rVV10 by our DFT code, on a shifted 2×2×2 mesh, with the ions' part from the harmonic modes at Γ. One soft mode can dominate that part in a cell, so these are medians over every cell.", "known_error": "These weren't themselves checked against measurements. In 356 oxide cells both constants were a median 2% above those of a method in VASP, whose static constant erred by about 25% against measured oxides. That one was 1.6 to 1.8 times too high for five of nine films with much La or Zr, and only 0.4 to 0.6 of the four highest measured constants, those of Nb₂O₅, SrTa₂O₆, LaLuO₃ and a bismuth borate.", "electronic_dielectric_constant": 4.01, "static_dielectric_constant": 13.9, "mean_born_charges_e": {"Ga": 3.07, "O": -2.04, "Sn": 4.04, "Zn": 2.26}}, "notes_on_the_results": {"remarks": ["1 of the 6 melts showed Bragg peaks at first, and ended amorphous only when cooled again, faster."]}, "run_times": ["r²SCAN+rVV10 relaxation, perturbation theory with a field and Allen–Feldman sums in our DFT code, 6 runs (97 to 102 atoms): 527 to 890 s each on 16 vCPUs (AMD EPYC, Intel Xeon)."]}